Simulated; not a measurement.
{"material": "amorphous Mg₀.₇Zn₀.₃O₁ on GaN", "family": "amorphous insulators on GaN and silicon carbide", "design": {"channel": "GaN", "host": "Mg", "guest": "Zn", "share": 0.3, "nitrogen": 0}, "what": "one cell of amorphous Mg₀.₇Zn₀.₃O₁", "formula": "Mg47Zn20O67", "method": "Quenched from the melt with the learned potential PET-MAD, which also gave the vibrations, and relaxed with its cell in r²SCAN (our DFT code). The gap with vibrations is from one snapshot, so its difference from the gap at rest is noisy. A gap is at Γ. It passes over one filled level for every 20 anions, and up to as many empty ones that are spread over fewer than ten atoms. The optical permittivity is from r²SCAN in VASP.", "check_against_measurements": {"summary": "Barriers for holes were compared with 18 photoemission values from three groups, mostly of simple oxides on GaN. A change of insulator within one group's values was 0.63 eV off, against 1.03 eV for predicting no change, but among the metal oxides alone it was hardly better than predicting no change. Barriers for electrons failed the same check (1.6 eV off, no better than no change), and oxynitrides, the interface's own dipole and the other properties are unchecked.", "properties": {"barrier for holes": {"bar": "missed, with an error in a change of 0.63 eV, where 0.5 was allowed and predicting no change gives 1.03", "least_change_taken_as_resolved": "0.65 eV"}}, "failed": {"barrier for electrons": "an error in a change of 1.63 eV, against a bar of 0.50 and 1.60 for predicting no change"}}, "known_limit": "Against 12 measured cases on GaN and SiC, ten of this method's conduction edges were within about 0.8 eV, as often high as low. MgO's was about 3 eV too low, and that of an oxide of Al and Ti 1.5 eV too high. So a change in the barrier for electrons between insulators was no better than predicting none.", "caveats": ["By our own rule, a cell is partly crystallised if its cations' strongest Bragg peak is over half a perfect crystal's. Glassy ones have 0.15 to 0.4 of it, and some lie between.", "The hybrid's gaps of these glasses can miss those of real films by about 2 eV either way. Silica's is 9.9 eV against a measured 8.9 (Afanas'ev and Stesmans, 2000), and MgO's barriers on GaN are 2.3 eV for holes and 0.1 for electrons, against a measured 1.2 and 2.8 (Supardan and colleagues, 2019)."], "quench_ps": 15.0, "partly_crystallised": true, "density_g_cm3": 3.745, "optical_permittivity_zz": 3.275, "gap_ev": {"r2scan": 2.221, "hse06": 3.273, "dielectric_dependent_pbe0": 4.519, "dielectric_dependent_pbe0_with_vibrations": 4.429}, "cations": {"Mg": {"anions_around": 4.553, "median_bond_angstrom": 2.012}, "Zn": {"anions_around": 4.05, "median_bond_angstrom": 2.003}}, "largest_force_left_ev_angstrom": 0.014, "structure_from_learned_potential": {"lattice_angstrom": [[11.602, 0.0, 0.0], [0.0, 11.602, 0.0], [0.0, 0.0, 11.602]], "sites_fractional": [["O", 0.8118, 0.1954, 0.3525], ["Mg", 0.8534, 0.4717, 0.9006], ["O", 0.2601, 0.3345, 0.7301], ["O", 0.9847, 0.75, 0.5111], ["Mg", 0.5457, 0.4091, 0.5697], ["O", 0.9769, 0.2323, 0.5344], ["Mg", 0.0731, 0.816, 0.9087], ["Mg", 0.4063, 0.9546, 0.1286], ["Zn", 0.3993, 0.5404, 0.177], ["O", 0.3705, 0.583, 0.8014], ["Zn", 0.0163, 0.971, 0.3259], ["O", 0.7831, 0.5251, 0.0496], ["O", 0.1195, 0.8558, 0.2849], ["O", 0.3668, 0.3124, 0.9738], ["Zn", 0.7347, 0.3959, 0.1534], ["O", 0.8596, 0.4211, 0.5925], ["Mg", 0.2866, 0.8498, 0.3411], ["Zn", 0.188, 0.9557, 0.6444], ["Mg", 0.134, 0.3239, 0.8446], ["O", 0.8899, 0.9652, 0.4271], ["Mg", 0.0208, 0.5897, 0.7951], ["O", 0.5309, 0.0414, 0.6051], ["Mg", 0.8674, 0.9426, 0.038], ["O", 0.2686, 0.9174, 0.4979], ["Zn", 0.0197, 0.0741, 0.7931], ["O", 0.4386, 0.8832, 0.9673], ["Zn", 0.7705, 0.5565, 0.6278], ["O", 0.5876, 0.3263, 0.1935], ["Mg", 0.6485, 0.2607, 0.3377], ["O", 0.8053, 0.8554, 0.6964], ["O", 0.8517, 0.5937, 0.7791], ["O", 0.0287, 0.4415, 0.9094], ["Mg", 0.8778, 0.6713, 0.0783], ["Zn", 0.0157, 0.4429, 0.5458], ["O", 0.6545, 0.7188, 0.2898], ["Mg", 0.6264, 0.9044, 0.6464], ["Zn", 0.3691, 0.2607, 0.5876], ["Mg", 0.5172, 0.0279, 0.4352], ["Mg", 0.4982, 0.7555, 0.2347], ["Zn", 0.1576, 0.4996, 0.3041], ["Mg", 0.9088, 0.0798, 0.5515], ["Mg", 0.3776, 0.8015, 0.5704], ["O", 0.5172, 0.2851, 0.7027], ["Mg", 0.3336, 0.5956, 0.4439], ["Mg", 0.3885, 0.263, 0.8121], ["Mg", 0.6251, 0.5762, 0.0028], ["O", 0.0287, 0.4144, 0.3816], ["Zn", 0.7604, 0.7292, 0.8006], ["O", 0.1431, 0.2334, 0.0019], ["O", 0.0879, 0.7427, 0.7452], ["O", 0.8668, 0.277, 0.0915], ["Mg", 0.6059, 0.8367, 0.9656], ["O", 0.2396, 0.0182, 0.0873], ["O", 0.9153, 0.6493, 0.2492], ["O", 0.2824, 0.5248, 0.0482], ["Mg", 0.5324, 0.2812, 0.0409], ["O", 0.3877, 0.1006, 0.857], ["Mg", 0.0341, 0.7244, 0.3499], ["Mg", 0.3161, 0.1522, 0.0093], ["Mg", 0.4431, 0.1661, 0.2577], ["Mg", 0.1743, 0.8566, 0.123], ["Mg", 0.1233, 0.6672, 0.5687], ["O", 0.0248, 0.9934, 0.6434], ["Mg", 0.0148, 0.3355, 0.0459], ["O", 0.7476, 0.664, 0.5002], ["O", 0.2288, 0.7671, 0.9469], ["O", 0.0264, 0.9055, 0.0524], ["O", 0.3266, 0.485, 0.3049], ["Zn", 0.9731, 0.832, 0.6588], ["O", 0.7739, 0.8017, 0.0383], ["Zn", 0.5365, 0.052, 0.9155], ["O", 0.1663, 0.6326, 0.4005], ["Mg", 0.3997, 0.0292, 0.704], ["Mg", 0.5249, 0.642, 0.74], ["O", 0.2893, 0.6614, 0.603], ["O", 0.4323, 0.2018, 0.4349], ["Zn", 0.1211, 0.5648, 0.0218], ["O", 0.0475, 0.1262, 0.2608], ["Mg", 0.9406, 0.4794, 0.2523], ["O", 0.5352, 0.7653, 0.6238], ["Zn", 0.5962, 0.7486, 0.4588], ["O", 0.5706, 0.8965, 0.1474], ["O", 0.4592, 0.1178, 0.0958], ["O", 0.2973, 0.256, 0.2226], ["O", 0.7875, 0.4418, 0.3117], ["O", 0.7863, 0.3318, 0.8322], ["O", 0.7861, 0.1273, 0.663], ["O", 0.636, 0.9485, 0.8294], ["Mg", 0.7853, 0.0073, 0.7842], ["O", 0.7991, 0.0034, 0.1859], ["Mg", 0.7998, 0.2087, 0.9476], ["O", 0.6187, 0.6906, 0.8761], ["Mg", 0.0537, 0.2464, 0.3863], ["Mg", 0.7486, 0.0314, 0.3582], ["Zn", 0.2974, 0.9277, 0.8897], ["O", 0.333, 0.8015, 0.1781], ["O", 0.1385, 0.9822, 0.8607], ["O", 0.5616, 0.4299, 0.9433], ["Mg", 0.0943, 0.0572, 0.0079], ["O", 0.2745, 0.1171, 0.6343], ["O", 0.3561, 0.0168, 0.3053], ["O", 0.5986, 0.1003, 0.305], ["O", 0.3803, 0.4348, 0.53], ["O", 0.615, 0.5112, 0.6814], ["Zn", 0.6278, 0.0634, 0.1374], ["Mg", 0.1356, 0.2226, 0.6201], ["Mg", 0.3699, 0.7305, 0.0249], ["O", 0.6562, 0.3054, 0.4993], ["Mg", 0.3278, 0.3325, 0.3803], ["O", 0.4981, 0.6389, 0.0992], ["Mg", 0.8224, 0.335, 0.4524], ["Mg", 0.7186, 0.8404, 0.1951], ["Mg", 0.6292, 0.3863, 0.7958], ["O", 0.0048, 0.6649, 0.967], ["O", 0.6487, 0.1575, 0.99], ["O", 0.4238, 0.7411, 0.3986], ["Mg", 0.2637, 0.721, 0.7739], ["Mg", 0.8788, 0.28, 0.6926], ["Zn", 0.3978, 0.4798, 0.9269], ["O", 0.0843, 0.446, 0.1549], ["Mg", 0.8825, 0.1564, 0.209], ["O", 0.3216, 0.8778, 0.7234], ["Mg", 0.6288, 0.1809, 0.6154], ["Zn", 0.8223, 0.8177, 0.4955], ["Zn", 0.2156, 0.1082, 0.2309], ["O", 0.1062, 0.5176, 0.6569], ["Mg", 0.7664, 0.609, 0.3403], ["Mg", 0.2843, 0.4951, 0.6683], ["O", 0.2033, 0.2419, 0.4582], ["Zn", 0.2862, 0.086, 0.4576], ["Mg", 0.2459, 0.3581, 0.0984], ["O", 0.6626, 0.9143, 0.4612], ["O", 0.0309, 0.232, 0.7568], ["O", 0.887, 0.0608, 0.9111]]}, "structure_after_r2scan": {"lattice_angstrom": [[11.766, 0.166, 0.274], [0.166, 11.492, 0.174], [0.274, 0.174, 11.561]], "sites_fractional": [["O", 0.7863, 0.1933, 0.3417], ["Mg", 0.8633, 0.4696, 0.9003], ["O", 0.2714, 0.3425, 0.7432], ["O", 0.9875, 0.7496, 0.5134], ["Mg", 0.535, 0.4046, 0.5858], ["O", 0.9588, 0.2227, 0.5067], ["Mg", 0.0754, 0.8171, 0.9058], ["Mg", 0.401, 0.9428, 0.1212], ["Zn", 0.4821, 0.4906, 0.2003], ["O", 0.3782, 0.5835, 0.7997], ["Zn", 0.009, 0.9766, 0.3267], ["O", 0.7895, 0.5287, 0.0477], ["O", 0.1131, 0.8618, 0.2824], ["O", 0.3746, 0.3219, 0.9887], ["Zn", 0.7538, 0.3984, 0.1591], ["O", 0.8588, 0.4192, 0.5801], ["Mg", 0.2734, 0.8356, 0.3458], ["Zn", 0.1862, 0.9435, 0.6646], ["Mg", 0.1279, 0.3151, 0.8288], ["O", 0.8789, 0.9625, 0.4247], ["Mg", 0.0238, 0.5949, 0.7897], ["O", 0.5282, 0.0501, 0.6188], ["Mg", 0.8703, 0.9425, 0.0356], ["O", 0.2555, 0.9028, 0.5067], ["Zn", 0.0079, 0.0743, 0.7923], ["O", 0.4329, 0.861, 0.9716], ["Zn", 0.7723, 0.5564, 0.6284], ["O", 0.5848, 0.3541, 0.1993], ["Mg", 0.625, 0.2553, 0.3416], ["O", 0.8073, 0.8624, 0.6965], ["O", 0.8576, 0.5929, 0.7734], ["O", 0.0345, 0.4406, 0.9053], ["Mg", 0.8827, 0.6706, 0.0735], ["Zn", 0.0144, 0.4542, 0.5469], ["O", 0.6561, 0.7165, 0.2905], ["Mg", 0.6198, 0.9069, 0.654], ["Zn", 0.3103, 0.2703, 0.5931], ["Mg", 0.525, 0.0407, 0.4528], ["Mg", 0.4963, 0.7483, 0.2371], ["Zn", 0.1753, 0.5176, 0.2984], ["Mg", 0.889, 0.0762, 0.5446], ["Mg", 0.381, 0.7993, 0.5708], ["O", 0.5328, 0.2917, 0.7273], ["Mg", 0.3414, 0.5921, 0.4439], ["Mg", 0.3966, 0.2737, 0.8228], ["Mg", 0.6334, 0.5793, 0.0039], ["O", 0.0511, 0.4323, 0.3829], ["Zn", 0.7697, 0.7312, 0.8045], ["O", 0.1409, 0.2204, 0.9821], ["O", 0.095, 0.753, 0.7388], ["O", 0.8746, 0.2797, 0.0872], ["Mg", 0.5972, 0.837, 0.9629], ["O", 0.2405, 0.0126, 0.0773], ["O", 0.9232, 0.6556, 0.2472], ["O", 0.2853, 0.545, 0.044], ["Mg", 0.5359, 0.2875, 0.0466], ["O", 0.3837, 0.1071, 0.8634], ["Mg", 0.0345, 0.7278, 0.3502], ["Mg", 0.3096, 0.1645, 0.0193], ["Mg", 0.4243, 0.1402, 0.259], ["Mg", 0.1737, 0.8526, 0.1204], ["Mg", 0.1336, 0.6784, 0.5676], ["O", 0.0217, 0.0078, 0.6324], ["Mg", 0.031, 0.3335, 0.0467], ["O", 0.7528, 0.668, 0.4992], ["O", 0.2255, 0.7676, 0.954], ["O", 0.0283, 0.909, 0.0476], ["O", 0.3385, 0.4704, 0.287], ["Zn", 0.976, 0.8421, 0.6525], ["O", 0.7792, 0.8021, 0.0299], ["Zn", 0.5345, 0.0694, 0.9194], ["O", 0.1841, 0.6507, 0.3924], ["Mg", 0.3901, 0.0373, 0.711], ["Mg", 0.5315, 0.6454, 0.7433], ["O", 0.2937, 0.6601, 0.6041], ["O", 0.4219, 0.1881, 0.4287], ["Zn", 0.1284, 0.5663, 0.0091], ["O", 0.04, 0.1341, 0.2595], ["Mg", 0.9588, 0.4869, 0.2558], ["O", 0.5364, 0.7688, 0.6239], ["Zn", 0.599, 0.7515, 0.4593], ["O", 0.5683, 0.8921, 0.1413], ["O", 0.4562, 0.112, 0.0936], ["O", 0.2863, 0.2455, 0.2192], ["O", 0.8056, 0.4441, 0.3097], ["O", 0.7929, 0.337, 0.8335], ["O", 0.7801, 0.1338, 0.6658], ["O", 0.6282, 0.9573, 0.8346], ["Mg", 0.7763, 0.0108, 0.7872], ["O", 0.7955, 0.9998, 0.1824], ["Mg", 0.8024, 0.2126, 0.9505], ["O", 0.6251, 0.6926, 0.8738], ["Mg", 0.0612, 0.2602, 0.3752], ["Mg", 0.7398, 0.0262, 0.3504], ["Zn", 0.3019, 0.9222, 0.8975], ["O", 0.329, 0.7942, 0.1849], ["O", 0.1361, 0.9784, 0.8427], ["O", 0.5683, 0.4366, 0.9513], ["Mg", 0.1039, 0.0534, 0.9935], ["O", 0.2599, 0.109, 0.634], ["O", 0.328, 0.0067, 0.3015], ["O", 0.5861, 0.0948, 0.2992], ["O", 0.3749, 0.4289, 0.529], ["O", 0.6172, 0.5125, 0.6789], ["Zn", 0.6235, 0.0573, 0.1348], ["Mg", 0.0982, 0.1726, 0.5954], ["Mg", 0.3599, 0.7062, 0.042], ["O", 0.6425, 0.3039, 0.4995], ["Mg", 0.3236, 0.3212, 0.3763], ["O", 0.5071, 0.6282, 0.1123], ["Mg", 0.8111, 0.3253, 0.4479], ["Mg", 0.7151, 0.8361, 0.186], ["Mg", 0.6377, 0.3926, 0.8027], ["O", 0.0074, 0.6649, 0.9572], ["O", 0.6508, 0.1656, 0.9965], ["O", 0.4302, 0.7361, 0.4028], ["Mg", 0.2719, 0.7218, 0.7801], ["Mg", 0.8732, 0.2821, 0.6881], ["Zn", 0.4057, 0.4871, 0.933], ["O", 0.0965, 0.447, 0.1524], ["Mg", 0.8786, 0.1562, 0.2076], ["O", 0.3319, 0.8766, 0.7297], ["Mg", 0.6241, 0.1854, 0.6301], ["Zn", 0.8227, 0.8167, 0.5003], ["Zn", 0.2022, 0.0959, 0.2262], ["O", 0.1081, 0.5229, 0.6516], ["Mg", 0.775, 0.6118, 0.3413], ["Mg", 0.2857, 0.5004, 0.6735], ["O", 0.1961, 0.2395, 0.4631], ["Zn", 0.286, 0.0701, 0.4611], ["Mg", 0.27, 0.3889, 0.1221], ["O", 0.6568, 0.9209, 0.4676], ["O", 0.0259, 0.2329, 0.738], ["O", 0.8781, 0.0604, 0.9053]]}, "run_times": ["r²SCAN and HSE06 on the channel's crystal in our DFT code (4 atoms): 11 s on 16 vCPUs (Intel Xeon).", "melt, quench and vibrations of the glass with PET-MAD, 6 runs (134 atoms): 1,237 to 2,150 s each on 4 vCPUs (AMD EPYC, Intel Xeon).", "r²SCAN relaxation of the glass in our DFT code, 6 runs (134 atoms): 234 to 1,170 s each on 16 vCPUs (Intel Xeon).", "levels of the glass in our DFT code, once with HSE06 and twice with dielectric-dependent PBE0, 6 runs (134 atoms): 468 to 770 s each on 16 vCPUs (Intel Xeon).", "melt and quench of the insulator on the channel with PET-MAD, 10 runs (317 atoms): 595 to 2,212 s each on 16 vCPUs (AMD EPYC, Intel Xeon).", "r²SCAN relaxation of the stack in our DFT code, 10 runs (407 atoms): 299 to 1,074 s each on 16 vCPUs (Intel Xeon)."]}